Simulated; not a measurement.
{"formula": "Ca5Nb4O15", "space_group": "P-3m1", "property": "surface energy and band edges", "of": {"face": "(0 0 0 1)", "termination": "Ca, with 3 O at 0.63 Å beneath it as cut"}, "method": {"name": "r²SCAN on a slab, with HSE06 for the band edges that are marked so", "program": "dft", "known_error": "In our tests on ten faces, ionisation energies were on average 0.4 eV off in HSE06 and 0.8 in r²SCAN, and up to 1.1 and 1.7 too low (MgO), and seven faces' affinities 0.3 and 0.4 eV off on average, and up to 0.9 and 1.2; the surface energy is untested."}, "notes": ["The band edges are the crystal's own, and leave out the face's states in the gap.", "The cut breaks 22.3 Ca–O (2.33 Å) bonds per nm², for the two new faces together.", "The slab is bare and stoichiometric. A learned potential (PET-OMat) chose its cut and starting positions, from which r²SCAN relaxed it, with its middle held. A reconstruction may have been missed.", "The remaining notes are on the crystal's structure and ground state.", "In a wide-gap oxide of Ti, V, Nb, Ta, Mo or W, the gap in r²SCAN is typically 0 to 15% below the measured edge of absorption, by our tests."], "caution": "Some of these results are doubtful; see the notes after them.", "values": {"surface_energy_J_per_m2": null, "ionisation_energy_eV": 6.29, "electron_affinity_eV": 3.17, "ionisation_energy_hse06_eV": 7.02, "electron_affinity_hse06_eV": 2.98, "gap_at_face_eV": 2.85, "filled_surface_states_above_valence_top_eV": 0.27, "tensile_surface_stress_averaged_over_directions_N_per_m": -0.5, "outer_atoms_move_out_from_slab_middle_A": {"Ca": -0.66}}, "structure": {"cell": {"a": 5.576, "c": 11.302}, "sites": [["Ca", "1a", 0, 0, 0], ["Ca", "2d", "1/3", "2/3", 0.2349], ["Ca", "2d", "1/3", "2/3", 0.549], ["Nb", "2c", 0, 0, 0.3218], ["Nb", "2d", "1/3", "2/3", 0.894], ["O", "3e", 0.5, 0, 0], ["O", "6i", 0.1629, 0.8371, 0.8048], ["O", "6i", 0.1727, 0.8273, 0.3948]], "relaxed_in": "r²SCAN", "starting_structure": "a guess, made by putting other elements into another crystal's structure, and relaxing or resizing it with learned potentials", "slab": {"atoms": 48, "thickness_A": 22.6, "surface_cell": {"a": 5.58, "b": 5.58, "gamma": 120.0}}}, "ground_state": {"method": "r²SCAN", "program": "dft", "energy_above_hull_meV_per_atom": 94, "magnetic_order": "none"}, "notes_on_the_results": {"notes": ["Relaxed in a learned potential, the crystal would itself distort in this face's cell. That may have lowered the surface energy by up to 0.42 J/m², so it isn't given as a value. The slab's free planes may have distorted too, so its other values are less sure."]}, "run_times": {"this_property": ["The learned potential PET-OMat, first guess at the structure, which DFT may not use (24 atoms): 11 s on 4 vCPUs (AMD EPYC).", "The learned potential PET-OMat, screening and relaxations of candidate slabs, 3 runs (at most 128 atoms): from 2.8 min (1 face) to 14 min (13 faces) on 16 vCPUs, summing to 20 min.", "r²SCAN relaxation in a fixed cell, 5 runs (cell with vacuum): from 26 s (48 atoms, 9 k-points, 6 steps) to 1.9 min (144 atoms, 3 k-points, 11 steps) on 16 vCPUs, summing to 5.0 min.", "r²SCAN relaxation in a fixed cell (24 atoms, 9 k-points, cell with vacuum, 6 steps): 21 s on 4 vCPUs (Intel Xeon).", "r²SCAN single point, 5 runs: from 8 s (24 atoms, 72 k-points) to 2.8 min (144 atoms, 8 k-points, cell with vacuum) on 16 vCPUs, summing to 5.8 min.", "r²SCAN single point, 5 runs: from 10 s (24 atoms, 9 k-points, cell with vacuum) to 25 s (48 atoms, 16 k-points, cell with vacuum) on 4 vCPUs (Intel Xeon), summing to 84 s.", "r²SCAN single point with band energies, 3 runs (cell with vacuum): from 20 s (48 atoms, 16 k-points, bands at 12 k-points) to 7.9 min (120 atoms, 8 k-points, bands at 18 k-points) on 16 vCPUs (Intel Xeon), summing to 16 min.", "r²SCAN single point with band energies (24 atoms, 36 k-points, bands at 1 k-point): 10 s on 4 vCPUs (Intel Xeon).", "HSE06 single point with band energies (24 atoms, 36 k-points, bands at 1 k-point): 31 s on 16 vCPUs (AMD EPYC).", "HSE06 single point (24 atoms, 9 k-points, cell with vacuum): 9 s on 16 vCPUs (AMD EPYC).", "Together these used 13 vCPU-hours.", "These runs were for 3 cuts of its faces together."]}}